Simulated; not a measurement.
{"formula": "CrSiO3", "space_group": "C2/c", "property": "electric field gradients and quadrupole couplings", "method": {"name": "r²SCAN+U (U = 1 eV on Cr)", "program": "dft", "known_error": "In our tests on 74 crystals, none a known magnet or with a U, 83 quadrupole couplings lay typically 10% from the measured ones, but small ones can be far off, and in four salts with nearly degenerate d orbitals Fe's Mössbauer splittings were mostly 1.6 to 3 times too large."}, "notes": ["The gradients are for atoms at rest. Vzz is the tensor's principal value of largest size. A coupling is the size of eQVzz/h, for the isotope's tabulated quadrupole moment Q (Stone, IAEA, INDC(NDS)-0833, 2021). A site's number counts its element's sites in the structure's order.", "The gradients are those of the magnetic state, whose order, uneven filling of the orbitals or slight distortion can give a site a gradient or an asymmetry that the structure's symmetry forbids. Where it makes a site's atoms differ, the largest is given. An NQR line leaves out the hyperfine field of that order, which would split it.", "The remaining notes are on the crystal's structure and ground state.", "In our tests on oxides, the gap in r²SCAN with a U missed measured ones by 0.5 eV on average, and was about as often too wide as too narrow.", "r²SCAN+U can choose the wrong magnetic order, or give one to a crystal that really has none."], "caution": "Some of these results are doubtful; see the notes after them.", "structure": {"cell": {"a": 10.095, "b": 9.217, "c": 5.317, "beta": 111.39}, "sites": [["Cr", "4e", 0, 0.0999, 0.25], ["Cr", "4e", 0, 0.7347, 0.25], ["Si", "8f", 0.2073, 0.4114, 0.2266], ["O", "8f", 0.1202, 0.0955, 0.6495], ["O", "8f", 0.1281, 0.2583, 0.1413], ["O", "8f", 0.1523, 0.4959, 0.4418]], "relaxed_in": "r²SCAN+U (U = 1 eV on Cr)", "starting_structure": "a calculated one from the Open Quantum Materials Database"}, "values": {"sites": {"Cr1": {"Vzz_1e21_V_per_m2": 8.83, "asymmetry": 0.02, "isotope": "53Cr", "quadrupole_coupling_size_MHz": 32.0, "highest_NQR_line_MHz": 16.0}, "Cr2": {"Vzz_1e21_V_per_m2": -3.49, "asymmetry": 0.83, "isotope": "53Cr", "quadrupole_coupling_size_MHz": 12.7, "highest_NQR_line_MHz": 7.03}, "Si": {"Vzz_1e21_V_per_m2": -2.97, "asymmetry": 0.36}, "O1": {"Vzz_1e21_V_per_m2": 4.54, "asymmetry": 0.04, "Vzz_axis": "towards a neighbouring Si", "isotope": "17O", "quadrupole_coupling_size_MHz": 2.81, "highest_NQR_line_MHz": 0.842}, "O2": {"Vzz_1e21_V_per_m2": 4.95, "asymmetry": 0.85, "Vzz_axis": "at 14° to its shortest bond (to Si)", "isotope": "17O", "quadrupole_coupling_size_MHz": 3.06, "highest_NQR_line_MHz": 0.83}, "O3": {"Vzz_1e21_V_per_m2": 8.31, "asymmetry": 0.2, "Vzz_axis": "at 18° to its shortest bond (to Si)", "isotope": "17O", "quadrupole_coupling_size_MHz": 5.14, "highest_NQR_line_MHz": 1.53}}}, "ground_state": {"method": "r²SCAN+U", "program": "dft", "energy_above_hull_meV_per_atom": 110, "magnetic_order": "antiferromagnetic"}, "notes_on_the_results": {"notes": ["By Löwdin's projections, O1's p orbital along the axis of Vzz holds 1.65 electrons, and the two across it 1.77 each on average; O2's p orbital along the axis of Vzz holds 1.65 electrons, and the two across it 1.77 each on average; O3's p orbital along the axis of Vzz holds 1.59 electrons, and the two across it 1.81 each on average. These counts move charge from anions to cations, so they compare only between sites with like neighbours, and to about 0.03 electron. In our tests such counts followed large changes of a gradient, but not always those of about 10%.", "Where the asymmetry is near 1, Vzz's sign and axis say little.", "The remaining notes are on the crystal's structure and ground state.", "The lowest calculated mixture of competing phases rests on the fitted energy of Cr, with which that metal's compounds are usually off by 0.1 eV for each of its atoms, and seldom by over 0.3. Alloys and other metal-rich compounds of Cr are left out in r²SCAN+U, and one of them might lower the mixture.", "The electrons with a U may settle in several states, and this is the lowest that a search found in this cell."]}, "run_times": {"this_property": ["r²SCAN+U single point with electric field gradients (20 atoms, 168 k-points, spin-polarised): 19 s on 16 vCPUs (AMD EPYC).", "r²SCAN+U single point (20 atoms, 168 k-points, spin-polarised): 45 s on 16 vCPUs (AMD EPYC).", "Together these used 17 vCPU-minutes."]}}